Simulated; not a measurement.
{"formula": "TlPbYCl6", "space_group": "P-31c", "property": "refractive index and optical absorption", "method": {"name": "r²SCAN+rVV10 by independent particles, moved to HSE06's gap, without excitons, local fields, phonons or spin–orbit coupling", "program": "dft", "known_error": "In our tests on 54 crystals with direct gaps over 1.2 eV, it missed the refractive index measured below the gap by 3% on average, while Abbe numbers were about a quarter too high, and absorption near the edge was often only half the measured."}, "notes": ["If p, d or f levels of Tl and Pb form a band edge, spin–orbit coupling mixes them, which can shrink the spread between polarisations.", "The onsets share the error of HSE06's gap. In our tests on ten halides of Tl or Pb, HSE06 without spin–orbit coupling missed the measured gap by 0.3 eV on average, either way.", "In our tests on five halides of Tl or Pb, HSE06's gap with the coupling was 0.4 to 1.0 eV narrower than the measured one.", "The remaining notes are on the crystal's structure and ground state.", "The gap of a halide in r²SCAN+rVV10 is typically 25 to 35% too narrow, by our tests.", "With spin–orbit coupling a gap in r²SCAN+rVV10 is usually too narrow, so it needn't be nearer the real one than the gap without."], "caution": "Some of these results are doubtful; see the notes after them.", "values": {"refractive_index_at_long_wavelengths": 1.86, "electronic_permittivity": 3.47, "refractive_index_at_589_nm": 1.91, "refractive_index_at_589_nm_by_polarisation": {"across c": 1.93, "along c": 1.88}, "birefringence_at_long_wavelengths": 0.051, "birefringence_at_589_nm": 0.056, "abbe_number": 25, "onset_of_direct_absorption_at_1_per_μm_eV": 5.02, "onset_above_band_gap_eV": 0.04, "onset_of_direct_absorption_at_10_per_μm_eV": 5.42, "direct_absorption_at_589_nm_per_μm": 0, "efficiency_of_an_ideal_solar_cell_0.5_μm_thick_by_direct_absorption_percent": 0.0}, "structure": {"cell": {"a": 7.288, "c": 12.674}, "sites": [["Tl", "2b", 0, 0, 0], ["Pb", "2c", "1/3", "2/3", 0.25], ["Y", "2d", "2/3", "1/3", 0.25], ["Cl", "12i", 0.0252, 0.3822, 0.6303]], "relaxed_in": "r²SCAN+rVV10", "starting_structure": "a calculated one from the Alexandria database"}, "ground_state": {"method": "r²SCAN+rVV10", "program": "dft", "energy_above_hull_meV_per_atom": 56, "magnetic_order": "none"}, "notes_on_the_results": {"notes": ["Every transition is moved up by 0.56 eV, which makes the least direct gap 4.98 eV, as in HSE06. That is also its band gap.", "The transition across r²SCAN+rVV10's least direct gap, at Γ, is allowed: its Kane energy 2|p|²/m is 1.28 eV, as a mean over polarisations (0.00 across c and 3.8 along c).", "Some polarisation reaches 1 per μm at 4.98 eV, and at 5.27 eV all of them do, a spread of 0.29 eV. By axis, it is first reached at 5.27 eV across c and 4.98 eV along c.", "Up to 12 eV, the mean ε₂, smoothed by 0.1 eV, has 5 peaks, of which the lowest in energy and the most prominent are 6.9 at 5.8 eV, 6.8 at 7.0 eV, 3.2 at 8.3 eV and 2.6 at 9.6 eV.", "Spin–orbit coupling, which is left out, narrows the least direct gap by 0.74 eV, and may move the onsets by as much."]}, "run_times": {"this_property": ["HSE06 single point with band energies (18 atoms, 12 k-points, bands at 3 k-points): 16 s on 16 vCPUs (AMD EPYC).", "r²SCAN+rVV10 single point with independent-particle optics (18 atoms, 48 k-points, 191 bands, k·p interpolation between the k-points): 2.1 min on 4 vCPUs (Intel Xeon).", "r²SCAN+rVV10 single point with independent-particle optics (18 atoms, 48 k-points, 1 k-point for the optics, 58 empty bands): 81 s on 4 vCPUs (Intel Xeon).", "Together these used 18 vCPU-minutes."]}}